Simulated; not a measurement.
{"formula": "Cs2UNb6O3Cl15", "space_group": "P-31c", "property": "a calculation that gave no result", "of": {"calculation": "relaxation and ground state"}, "method": {"name": "r²SCAN+U (U = 1 eV on uranium)", "program": "dft"}, "structure": {"cell": {"a": 9.208, "c": 17.095}, "sites": [["Cs", "4f", "1/3", "2/3", 0.5475], ["U", "2c", "1/3", "2/3", 0.25], ["Nb", "12i", 0.0151, 0.1949, 0.182], ["O", "6h", 0.1839, 0.8161, 0.25], ["Cl", "6h", 0.7884, 0.2116, 0.25], ["Cl", "12i", 0.0162, 0.2201, 0.914], ["Cl", "12i", 0.0742, 0.4717, 0.1164]], "relaxed_in": null, "starting_structure": "a measured one from the Crystallography Open Database"}, "notes_on_the_results": {"notes": ["It was stopped before it finished."]}, "run_times": {"relaxation_and_ground_state": ["The learned potential PET-OMat, first guess at the structure, which DFT may not use (54 atoms): 9 s on 4 vCPUs (AMD EPYC).", "r²SCAN+U single point, 22 runs: from 50 s (54 atoms, 16 k-points, light settings) to 9.0 min (108 atoms, 12 k-points, spin-polarised, light settings) on 16 vCPUs (AMD EPYC), summing to 82 min.", "r²SCAN+U single point (108 atoms, 12 k-points, spin-polarised, light settings): 6.3 min on 32 vCPUs (AMD EPYC).", "r²SCAN+U search for the lowest filling of the orbitals, 3 runs (spin-polarised, light settings): from 2.4 min (108 atoms, 2 k-points) to 8.6 min (54 atoms, 4 k-points) on 16 vCPUs (AMD EPYC), summing to 16 min.", "r²SCAN+U search for the lowest filling of the orbitals (54 atoms, 4 k-points, spin-polarised, light settings): 2.5 min on 4 vCPUs (AMD EPYC).", "r²SCAN+U relaxation, 6 runs (54 atoms, spin-polarised): from 4.4 min (12 k-points, 5 steps) to 29 min (32 k-points, 8 steps) on 16 vCPUs (AMD EPYC), summing to 86 min.", "r²SCAN+U relaxation (108 atoms, 16 k-points, spin-polarised, 2 steps): 18 min on 32 vCPUs (AMD EPYC).", "r²SCAN+U single point with band energies, 2 runs (108 atoms, 16 k-points, spin-polarised): 18 min (bands at 41 k-points) and 28 min (bands at 69 k-points) on 32 vCPUs (AMD EPYC).", "r²SCAN+U single point with band energies, out of memory (108 atoms, 16 k-points, bands at 30 k-points, spin-polarised): 3.8 min on 32 vCPUs (AMD EPYC).", "Together these used 89 vCPU-hours."]}}